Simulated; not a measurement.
{"formula": "Ba2NbF8", "space_group": "Cm", "property": "surface energy and band edges", "of": {"face": "(1 3 0)", "terminations": ["F, with 2 F at 0.76 Å beneath it as cut", "F, with F at 0.81 Å beneath it as cut"]}, "method": {"name": "r²SCAN on a slab, with HSE06 for the band edges that are marked so", "program": "dft", "known_error": "Magnets with a gap are untested, and on ten faces of other crystals ionisation energies were on average 0.8 eV too low in r²SCAN and 0.4 eV off in HSE06, and up to 1.7 and 1.1 too low."}, "notes": ["The slab was started in the crystal's magnetic order, and no other was tried at the face.", "The band edges are the crystal's own, and leave out the face's states in the gap, which either side may hold.", "The moments are sizes, for each element's outermost atoms, however deep those lie. Each is within a sphere whose radius is about 0.4 of its atom's shortest bond, so a change in that bond at the face changes the value by that alone.", "The cut isn't flat, but goes round some atoms.", "The cut breaks 15.2 Ba–F (2.66 to 2.83 Å) bonds per nm², for the two new faces together.", "The slab's two sides differ, so its energy and stress are their means, and any pair of numbers is in the order of the terminations.", "The slab's atoms weren't shaken in DFT, so any distortion that orders the orbitals at the face may have been missed. In our tests with a U on six faces whose ions have a choice of orbitals, shaking lowered two surface energies, by 12 and 23%.", "The slab is bare and stoichiometric. A learned potential (PET-OMat) chose its cut and starting positions, from which r²SCAN relaxed it, with its middle held. A reconstruction may have been missed.", "The remaining notes are on the crystal's structure and ground state.", "r²SCAN can choose the wrong magnetic order, or give one to a crystal that really has none."], "caution": "Some of these results are doubtful; see the notes after them.", "values": {"mean_surface_energy_J_per_m2": 0.38, "ionisation_energy_eV": [4.59, 4.47], "electron_affinity_eV": [3.83, 3.72], "ionisation_energy_hse06_eV": [6.18, 5.45], "electron_affinity_hse06_eV": [3.87, 3.15], "filled_surface_states_above_valence_top_eV": 0.42, "mean_tensile_surface_stress_averaged_over_directions_N_per_m": 0.4, "outer_atoms_move_out_from_slab_middle_A": [{"F": 0.0}, {"F": 0.12}], "moment_within_spheres_of_topmost_atoms_μB": [{"Nb": 0.38}, {"Nb": 0.43}], "their_moment_within_spheres_in_the_crystal_μB": [{"Nb": 0.49}, {"Nb": 0.49}]}, "structure": {"cell": {"a": 6.383, "b": 15.498, "c": 4.175, "beta": 124.74}, "sites": [["Ba", "4b", 0, 0.165, 0], ["Nb", "2a", 0.4882, 0, 0.0514], ["F", "2a", 0.1749, 0, 0.0623], ["F", "2a", 0.6073, 0, 0.6645], ["F", "4b", 0.2689, 0.4139, 0.3122], ["F", "4b", 0.2888, 0.1034, 0.7391], ["F", "4b", 0.5002, 0.2312, 0.4941]], "relaxed_in": "r²SCAN", "starting_structure": "a calculated one from the Alexandria database", "slab": {"atoms": 110, "thickness_A": 18.4, "surface_cell": {"a": 8.35, "b": 11.42, "gamma": 75.3}}}, "ground_state": {"method": "r²SCAN", "program": "dft", "energy_above_hull_meV_per_atom": 55, "magnetic_order": "antiferromagnetic"}, "notes_on_the_results": {"notes": ["Those differ slightly, which adds to the error of any difference between the runs, and can by itself fail a check.", "HSE06 changes the step in potential across the face by 0.6 eV, far more than usual, so its band edges are less sure.", "The surface stress isn't converged with thickness: a thinner slab gives 0.2 N/m.", "The remaining notes are on the crystal's structure and ground state.", "Without a U, the gap in r²SCAN of a compound with moments on an open d shell can be several times too narrow."]}, "run_times": {"this_property": ["The learned potential PET-OMat, first guess at the structure, which DFT may not use (22 atoms): 10 s on 4 vCPUs (AMD EPYC).", "The learned potential PET-OMat, screening and relaxations of candidate slabs, 4 runs: from 2.1 min (at most 96 atoms, 1 face) to 8.9 min (at most 96 atoms, 11 faces) on 16 vCPUs (AMD EPYC), summing to 19 min.", "r²SCAN single point, 24 runs (spin-polarised): from 39 s (22 atoms, 108 k-points) to 12 min (66 atoms, 66 k-points, cell with vacuum) on 16 vCPUs (AMD EPYC), summing to 2.0 h.", "r²SCAN single point, 2 runs (110 atoms, 35 k-points, spin-polarised, cell with vacuum): 10 min each on 32 vCPUs (AMD EPYC).", "r²SCAN relaxation in a fixed cell, 12 runs (spin-polarised, cell with vacuum): from 2.5 min (44 atoms, 28 k-points, 2 steps) to 15 min (110 atoms, 20 k-points, 7 steps) on 16 vCPUs (AMD EPYC), summing to 73 min.", "r²SCAN single point with band energies, 4 runs (spin-polarised): from 15 s (22 atoms, 24 k-points, bands at 1 k-point) to 12 min (66 atoms, 77 k-points, bands at 29 k-points, cell with vacuum) on 16 vCPUs (AMD EPYC), summing to 25 min.", "r²SCAN single point with band energies (110 atoms, 35 k-points, bands at 17 k-points, spin-polarised, cell with vacuum): 13 min on 32 vCPUs (AMD EPYC).", "HSE06 single point with band energies (22 atoms, 24 k-points, bands at 4 k-points, spin-polarised): 76 s on 16 vCPUs (AMD EPYC).", "HSE06 single point, 4 runs (spin-polarised, cell with vacuum): from 5.3 min (44 atoms, 8 k-points) to 14 min (66 atoms, 6 k-points) on 16 vCPUs (AMD EPYC), summing to 31 min.", "r²SCAN single point, with its SCF unconverged (66 atoms, 24 k-points, spin-polarised, cell with vacuum): 40 min on 16 vCPUs (AMD EPYC).", "r²SCAN single point, 2 runs (66 atoms, spin-polarised, cell with vacuum): 55 min (77 k-points) and 2.4 h (24 k-points) on 32 vCPUs (AMD EPYC).", "Together these used 208 vCPU-hours.", "These runs were for 5 cuts of its faces together."]}}